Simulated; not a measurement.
{"material": "amorphous Si₄O₅N₂", "defect": "Mo in place of Si", "method": "These results are calculated by density functional theory, in the hybrid HSE06 unless a key names another functional. The film is modelled by 6 periodic cells, with no surface, which were chosen from 32 for a low energy, a wide gap and few dangling bonds. First learned NEP potentials quenched them from the melt at about 4 K/ps and a chosen density, with springs against gas molecules, and the learned PET-MAD-S 1.6 annealed those. r²SCAN then aged each by keeping whichever of over 100 local disturbances lowered it, and r²SCAN+rVV10 relaxed it to zero stress. Plain r²SCAN then relaxed its atoms once more. Each site is a random Si atom of a cell. The film only relaxes about the defect, and isn't melted or annealed with it, so an impurity that was there during growth may be bonded otherwise. Our plane-wave PAW DFT code relaxed each charge at fixed volume and spin, first in r²SCAN (500 eV) from distorted starts and from the neighbouring charges' structures, and then in HSE06 (450 eV) from the best of those, at the k-point (¼, ¼, ¼), with Γ too for the band edges. Spin–orbit coupling and zero-point motion are left out. Charged cells have Kumagai and Oba's correction, and vertical levels that of Gake et al., both in our own code, with the film's dielectric constants from perturbation theory in r²SCAN, at Γ in one to three of its cells.", "known_error": "In our tests, mostly on vacancies, H and main-group guests in oxides and nitrides, a site's thermodynamic level in HSE06 moved by 0.05 eV in VASP at the same structures (root mean square), by 0.2 in a cell four times as large, and by 0.2 with 60% more starts, which moved a mean of six sites by 0.1. Most hardly moved, and a few by 1 eV or more. Those starts moved HSE06's vertical levels by 0.4 eV, and formation energies in both HSE06 and r²SCAN by 0.2, apart from two sites in Si₃N₄. Where we compared them, HSE06's gaps of such cells lay from about 1.5 eV under measured ones (SiO₂ and AlN) to about 1 over (Nb₂O₅), so whether a level near an edge is in a real film's gap isn't settled.", "check_against_measurements": "We found no measured level of an identified defect in an amorphous nitride. In HSE06, eleven vertical levels in amorphous oxides were 0.9 eV from measured absorption, photoemission and detrapping energies (root mean square), which misses our bar of 0.6, though an absorption also has the attraction that these leave out. The error in a change was 1.2 eV, against 2.1 for predicting none. HSE06's thermodynamic levels in two silicate glasses failed against redox potentials in melts: under 80% of pairs were in order, and changes were worse than predicting none. A melt compensates each charge and these cells don't, and the errors follow the defect's charge, by about 1 eV for each unit.", "warnings": ["Some of these results are doubtful; see the notes after them."], "definitions": "A level is the Fermi level at which two relaxed charges are equal in energy, whatever barrier lies between them. A vertical level keeps the atoms of its first charge, and has no attraction between electron and hole. Each method's edges are its own highest filled and lowest empty levels of the same cell with nothing added. They can be tail states, and they and the film's own traps can lie on the miscoordinated atoms that a fast quench leaves. U is the level at which a charge gains an electron less that at which it loses one. It is given only at sites where every carrier is on or beside the defect, and the spin on the Mo changes in both steps with no bond between anions made or broken, so its mean needn't be the difference of the mean levels. A carrier counts as spread if under about half of it lies in a sphere of 15 atoms' volume. So small a cell can't hold a shallow, hydrogen-like state. A state with no unpaired electron is spin-restricted. Each method has its own state of each charge, which is the lowest that it found, except that one with a spread carrier has to be 0.7 eV lower to count, and one with a carrier trapped elsewhere 0.5 eV. Charges that weren't tried can be lower, as the film itself can trap further carriers. A bond is any contact within 0.45 Å of the covalent radii's sum that no third atom bridges at over 80°. Formation energies have the Fermi level at the method's own valence edge, and exchange atoms with bcc Mo and Si. They leave out what the glass itself gained, where undoing the defect shows a gain. If the Mo held all the change, its formal valence would be the charge plus 4. An atom's spin or share is that in its Voronoi cell.", "charges_tried": ["+2", "+1", "0", "−1"], "site": "1 of 6", "place_angstrom": [10.71, 4.64, 2.61], "bonds_of_the_Si_that_was_there_in_r2scan": "O at 1.64, O at 1.66, N at 1.75, N at 1.75 Å", "the_host_cells_atoms_by_number_of_bonds_in_r2scan": {"N": {"3": 20}, "O": {"2": 50}, "Si": {"4": 40}}, "structure_before_relaxing_made_from_the_r2scan_host": {"lattice_angstrom": [[11.574, -0.04, 0.203], [-0.044, 11.236, -0.075], [0.204, -0.074, 11.599]], "positions_angstrom": {"N1": [2.67, 6.9, 1.96], "N2": [1.54, 3.91, 9.04], "N3": [3.67, 4.65, 10.01], "N4": [10.98, 0.37, 2.3], "N5": [0.62, 5.3, 3.11], "N6": [0.27, 7.25, 7.81], "N7": [1.15, 5.14, 0.28], "N8": [6.5, 8.74, 4.16], "N9": [10.29, 5.96, 1.54], "N10": [2.75, 3.07, 4.61], "N11": [1.92, 1.65, 2.44], "N12": [7.87, 10.14, 11.27], "N13": [1.7, 2.28, 6.72], "N14": [1.36, 7.11, 5.52], "N15": [8.42, 1.54, 7.54], "N16": [3.26, 4.47, 2.18], "N17": [1.49, 9.8, 2.0], "N18": [11.43, 2.34, 4.51], "N19": [8.1, 7.32, 2.9], "N20": [2.43, 0.16, 0.03], "O21": [5.03, 6.6, 9.18], "O22": [5.14, 10.23, 11.0], "O23": [9.09, 9.21, 4.62], "O24": [10.49, 8.68, 2.41], "O25": [7.11, 7.86, 7.9], "O26": [2.79, 9.64, 9.6], "O27": [0.71, 4.52, 5.67], "O28": [4.56, 1.7, 6.12], "O29": [4.95, 10.43, 5.58], "O30": [8.1, 6.98, 5.73], "O31": [11.71, 1.29, 11.48], "O32": [6.52, 8.1, 10.41], "O33": [8.93, 1.25, 0.52], "O34": [4.67, 2.24, 2.72], "O35": [6.33, 2.94, 8.44], "O36": [5.36, 6.6, 2.75], "O37": [9.65, 4.29, 3.81], "O38": [0.66, 7.75, 0.39], "O39": [8.67, 1.97, 4.79], "O40": [6.57, 4.82, 10.17], "O41": [9.39, 6.57, 8.12], "O42": [7.19, 5.27, 7.56], "O43": [3.96, 11.08, 2.03], "O44": [6.07, 8.76, 1.37], "O45": [10.72, 8.95, 6.55], "O46": [6.19, 0.11, 3.42], "O47": [8.95, 7.99, 0.44], "O48": [11.11, 3.14, 2.02], "O49": [4.96, 9.07, 8.33], "O50": [9.83, 3.55, 6.44], "O51": [6.29, 0.99, 0.99], "O52": [2.81, 6.11, 7.8], "O53": [3.79, 3.86, 7.25], "O54": [8.78, 3.76, 8.95], "O55": [-0.03, 10.13, 4.14], "O56": [10.63, 6.48, 5.3], "O57": [3.46, 11.07, 7.55], "O58": [9.87, 8.58, 9.67], "O59": [10.29, 10.28, -0.01], "O60": [2.61, 8.63, 7.2], "O61": [1.62, 1.22, 9.22], "O62": [2.36, 2.65, 11.34], "O63": [7.38, 11.01, 5.55], "O64": [10.97, 2.32, 8.45], "O65": [6.02, 0.39, 7.92], "O66": [7.38, 1.24, 10.1], "O67": [10.99, 6.29, 10.4], "O68": [3.18, 8.76, 0.27], "O69": [9.99, 0.11, 6.04], "O70": [4.81, 6.0, 0.34], "Si71": [4.82, 0.29, 6.83], "Si72": [9.46, 7.47, 1.89], "Si73": [10.55, 7.19, 9.12], "Si74": [10.32, 9.93, 5.36], "Si75": [7.99, 6.66, 7.31], "Si76": [7.72, 0.6, 11.55], "Si77": [11.48, 6.28, 0.26], "Si78": [3.31, 2.71, 6.21], "Si79": [1.83, 5.39, 1.9], "Si80": [1.97, 8.3, 1.23], "Si81": [9.33, 9.21, 11.08], "Si82": [0.55, 5.83, 4.74], "Si83": [7.03, 1.47, 8.54], "Si84": [4.16, 6.0, 1.83], "Si85": [5.09, 5.49, 10.39], "Si86": [9.56, 2.81, 7.87], "Si87": [7.22, 4.23, 8.8], "Si88": [0.19, 1.89, 2.67], "Si89": [10.39, 0.54, 0.69], "Si90": [3.44, 9.58, 8.15], "Si91": [3.52, 10.02, 10.98], "Si92": [2.18, 4.1, 10.68], "Si93": [6.43, 7.84, 2.67], "Si94": [6.4, 9.29, 11.47], "Si95": [2.42, 0.09, 1.76], "Si96": [11.45, 9.98, 2.73], "Si97": [1.88, 7.21, 7.16], "Si98": [5.89, 7.92, 8.93], "Si99": [1.03, 2.44, 8.3], "Si100": [5.31, 0.81, 2.28], "Si101": [11.34, 7.48, 6.39], "Si102": [2.99, 4.64, 8.42], "Si103": [8.55, 0.85, 5.99], "Si104": [1.13, 3.0, 5.26], "Si105": [1.7, 1.26, 10.84], "Si106": [8.04, 8.01, 4.49], "Si107": [6.23, 10.35, 4.61], "Si108": [3.19, 2.88, 2.95], "Si109": [9.87, 3.07, 4.88], "Mo110": [10.71, 4.64, 2.61]}}, "gap_in_hse06_ev": 5.95, "gap_in_r2scan_ev": 4.99, "levels": [{"charges": "+2/+1", "above_valence_edge_in_hse06_ev": -0.11, "below_conduction_edge_in_hse06_ev": 6.06, "above_valence_edge_in_r2scan_ev": -0.52, "notes_on_hse06": ["Here it lies below the valence edge, so charge +2 is at best metastable."]}, {"charges": "+1/0", "above_valence_edge_in_hse06_ev": 2.23, "below_conduction_edge_in_hse06_ev": 3.72, "above_valence_edge_in_r2scan_ev": 1.74}, {"charges": "0/−1", "above_valence_edge_in_hse06_ev": 4.04, "below_conduction_edge_in_hse06_ev": 1.91, "above_valence_edge_in_r2scan_ev": 3.47}], "vertical_levels": [{"from_charge": "+2", "to_charge": "+1", "above_valence_edge_in_hse06_ev": 0.81, "below_conduction_edge_in_hse06_ev": 5.14}, {"from_charge": "+1", "to_charge": "+2", "above_valence_edge_in_hse06_ev": -1.0, "below_conduction_edge_in_hse06_ev": 6.95, "notes_on_hse06": ["Here it lies within the valence band."]}, {"from_charge": "+1", "to_charge": "0", "above_valence_edge_in_hse06_ev": 3.17, "below_conduction_edge_in_hse06_ev": 2.78}, {"from_charge": "0", "to_charge": "+1", "above_valence_edge_in_hse06_ev": 1.24, "below_conduction_edge_in_hse06_ev": 4.71}, {"from_charge": "0", "to_charge": "−1", "above_valence_edge_in_hse06_ev": 5.27, "below_conduction_edge_in_hse06_ev": 0.68}, {"from_charge": "−1", "to_charge": "0", "above_valence_edge_in_hse06_ev": 2.9, "below_conduction_edge_in_hse06_ev": 3.05}], "u_by_charge_in_hse06_ev": {"+1": 2.34, "0": 1.81}, "states_in_hse06": [{"charge": "+2", "unpaired_electrons": 0, "formation_energy_in_r2scan_ev": 2.63, "correction_included_in_hse06_ev": 1.63, "bonds_of_the_added_Mo": "O at 1.78, O at 1.79, N at 1.84, N at 1.85 Å", "other_minima": [{"uncorrected_energy_over_this_in_hse06_ev": 0.55, "unpaired_electrons": 2, "carriers": "some trapped elsewhere in the film"}], "unpaired_electrons_tried_in_either_method": [0, 2], "starts": {"HSE06": 2, "r²SCAN": 14}, "largest_force_ev_per_angstrom": 0.017, "relaxed_positions_of_atoms_that_moved_over_0.15_angstrom": {"O48": [11.14, 3.0, 1.93], "Si72": [9.39, 7.61, 1.85], "Si88": [0.24, 1.74, 2.69], "Si109": [9.87, 2.94, 4.97]}}, {"charge": "+1", "unpaired_electrons": 1, "carriers": "on or beside the defect", "lowest_of_the_charges_tried_at_fermi_levels": "below 2.23 eV", "formation_energy_in_r2scan_ev": 2.11, "correction_included_in_hse06_ev": 0.48, "bonds_of_the_added_Mo": "O at 1.84, O at 1.84, N at 1.88, N at 1.91 Å", "atoms_with_most_spin": [{"atom": "Mo110", "spin": 0.81}], "unpaired_electrons_tried_in_either_method": [1], "starts": {"HSE06": 1, "r²SCAN": 7}, "largest_force_ev_per_angstrom": 0.013, "relaxed_positions_of_atoms_that_moved_over_0.15_angstrom": {"N9": [10.28, 6.14, 1.41], "O37": [9.54, 4.14, 3.85], "O48": [11.13, 2.92, 1.94], "Si72": [9.4, 7.62, 1.84], "Si88": [0.25, 1.76, 2.7], "Mo110": [10.64, 4.62, 2.45]}}, {"charge": "0", "unpaired_electrons": 2, "carriers": "on or beside the defect", "lowest_of_the_charges_tried_at_fermi_levels": "above 2.23 eV and below 4.04 eV", "formation_energy_in_r2scan_ev": 3.85, "bonds_of_the_added_Mo": "O at 1.91, O at 1.93, N at 1.94, N at 1.95, N at 2.65 Å", "atoms_with_most_spin": [{"atom": "Mo110", "spin": 1.56}, {"atom": "O37", "spin": 0.13, "from_the_added_atom_angstrom": 1.9, "bonds": "Si at 1.60, Mo at 1.93 Å"}], "other_minima": [{"uncorrected_energy_over_this_in_hse06_ev": 0.28, "unpaired_electrons": 0}], "unpaired_electrons_tried_in_either_method": [0, 2], "starts": {"HSE06": 3, "r²SCAN": 11}, "largest_force_ev_per_angstrom": 0.016, "relaxed_positions_of_atoms_that_moved_over_0.15_angstrom": {"N9": [10.24, 6.18, 1.33], "O38": [0.78, 7.8, 0.28], "O47": [8.8, 8.12, 0.4], "O48": [11.04, 2.75, 1.95], "O50": [9.89, 3.42, 6.47], "Si72": [9.39, 7.59, 1.8], "Si88": [0.22, 1.72, 2.72], "Mo110": [10.71, 4.59, 2.35]}}, {"charge": "−1", "unpaired_electrons": 3, "carriers": "on or beside the defect", "lowest_of_the_charges_tried_at_fermi_levels": "above 4.04 eV", "formation_energy_in_r2scan_ev": 7.32, "correction_included_in_hse06_ev": 0.2, "bonds_of_the_added_Mo": "O at 1.96, O at 1.98, N at 2.02, N at 2.08 Å", "atoms_with_most_spin": [{"atom": "Mo110", "spin": 2.41}, {"atom": "O37", "spin": 0.13, "from_the_added_atom_angstrom": 2.0, "bonds": "Si at 1.57, Mo at 1.96 Å"}, {"atom": "O48", "spin": 0.12, "from_the_added_atom_angstrom": 2.0, "bonds": "Si at 1.60, Mo at 1.98 Å"}, {"atom": "N9", "spin": 0.1, "from_the_added_atom_angstrom": 2.0, "bonds": "Si at 1.67, Si at 1.68, Mo at 2.02 Å"}], "other_minima": [{"uncorrected_energy_over_this_in_hse06_ev": 0.21, "unpaired_electrons": 1}], "unpaired_electrons_tried_in_either_method": [1, 3], "starts": {"HSE06": 3, "r²SCAN": 15}, "largest_force_ev_per_angstrom": 0.027, "relaxed_positions_of_atoms_that_moved_over_0.15_angstrom": {"N9": [10.32, 6.3, 1.33], "N12": [7.85, 10.28, 11.15], "N15": [8.45, 1.35, 7.76], "N18": [11.43, 2.16, 4.59], "O37": [9.36, 3.93, 3.99], "O38": [0.83, 7.87, 0.25], "O39": [8.64, 1.66, 4.99], "O45": [10.62, 8.78, 6.47], "O46": [6.2, 0.18, 3.6], "O47": [8.8, 8.22, 0.4], "O48": [11.01, 2.8, 2.04], "O50": [9.89, 3.27, 6.54], "O51": [6.36, 0.99, 1.14], "O63": [7.37, 10.8, 5.78], "O64": [11.0, 2.21, 8.63], "O66": [7.24, 1.43, 10.24], "O67": [11.07, 6.4, 10.33], "O68": [3.32, 8.83, 0.34], "O69": [10.01, -0.06, 6.24], "Si72": [9.44, 7.65, 1.77], "Si77": [11.56, 6.44, 0.2], "Si81": [9.31, 9.36, 10.99], "Si86": [9.59, 2.65, 8.0], "Si103": [8.55, 0.62, 6.22], "Si109": [9.82, 2.79, 4.98], "Mo110": [10.36, 4.62, 2.46]}}], "notes_on_the_results": {"warnings": ["HSE06 often shares a hole between two O in silica, as at five of our six sites of Al there, where spin resonance finds it on one."]}}